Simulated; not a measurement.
{"formula": "Ba3Pd2Ga3", "space_group": "Cmcm", "property": "electric field gradients and quadrupole couplings", "method": {"name": "r²SCAN", "program": "our DFT code", "known_error": "In our tests on 74 crystals, 83 quadrupole couplings of various elements lay typically 10% from the measured ones, and within 25% four times in five, though small ones can be far off."}, "notes": ["The gradients are for atoms at rest. Vzz is the tensor's principal value of largest size. A coupling is the size of eQVzz/h, for the isotope's tabulated quadrupole moment Q (Stone, IAEA, INDC(NDS)-0833, 2021). A site's number counts its element's sites in the structure's order.", "The gradient at Pd is what is left of large parts that cancel. In our repeats of gradients over 0.3 × 10²¹ V/m² that passed our other checks, our DFT code's and VASP's sizes differed by over a quarter at 3 of 36 sites of Pd and 12 of 55 of Pt."], "caution": "Some of these results are doubtful; see the notes after them.", "values": {"sites": {"Ba1": {"Vzz_1e21_V_per_m2": -4.35, "asymmetry": 0.51, "isotope": "137Ba", "quadrupole_coupling_size_MHz": 24.8, "highest_NQR_line_MHz": 12.9}, "Ba2": {"Vzz_1e21_V_per_m2": 7.6, "asymmetry": 0.72, "isotope": "137Ba", "quadrupole_coupling_size_MHz": 43.4, "highest_NQR_line_MHz": 23.5}, "Pd": {"Vzz_1e21_V_per_m2": -8.23, "asymmetry": 0.68, "isotope": "105Pd", "quadrupole_coupling_size_MHz": 131, "highest_NQR_line_MHz": 36.7}, "Ga1": {"Vzz_1e21_V_per_m2": 7.94, "asymmetry": 0.38, "Vzz_axis": "along a", "isotope": "69Ga", "quadrupole_coupling_size_MHz": 32.8, "highest_NQR_line_MHz": 16.8}, "Ga2": {"Vzz_1e21_V_per_m2": 3.12, "asymmetry": 0.18, "Vzz_axis": "at 68° to its shortest bond (to Pd)", "isotope": "69Ga", "quadrupole_coupling_size_MHz": 12.9, "highest_NQR_line_MHz": 6.49}}}, "structure": {"cell": {"a": 4.341, "b": 12.228, "c": 16.73}, "sites": [["Ba", "4c", 0, 0.1539, 0.25], ["Ba", "8f", 0, 0.4492, 0.1031], ["Pd", "8f", 0, 0.261, 0.61], ["Ga", "4c", 0, 0.8529, 0.25], ["Ga", "8f", 0, 0.1819, 0.0351]], "relaxed_in": "r²SCAN", "starting_structure": "a calculated one from the Alexandria database"}, "ground_state": {"method": "r²SCAN", "program": "our DFT code", "energy_above_hull_meV_per_atom": 67, "magnetic_order": "none"}, "notes_on_the_results": {"notes": ["By Löwdin's projections, Ga1's p orbital along the axis of Vzz holds 0.62 electrons, and the two across it 0.79 each on average; Ga2's p orbital along the axis of Vzz holds 0.67 electrons, and the two across it 0.69 each on average. These counts move charge from anions to cations, so they compare only between sites with like neighbours, and to about 0.03 electron. In our tests an imbalance of under 0.2 electron followed the gradient poorly.", "At Ba1, Ba2 and Pd, a coarser mesh of k-points may change the gradient by up to a quarter, or by 0.04 × 10²¹ V/m² where it is small."]}, "run_times": {"this_property": ["Our DFT code, r²SCAN single point with electric field gradients, 2 runs (16 atoms): 18 s (192 k-points) and 28 s (480 k-points) on 16 vCPUs (AMD EPYC).", "Our DFT code, r²SCAN single point (16 atoms, 192 k-points): 31 s on 16 vCPUs (Intel Xeon).", "Together these used 21 vCPU-minutes."]}}